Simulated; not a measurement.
{"formula": "VAsO4", "space_group": "Pnna", "property": "electric field gradients and quadrupole couplings", "method": {"name": "r²SCAN", "program": "dft", "known_error": "In our tests on 74 crystals, 83 quadrupole couplings of various elements lay typically 10% from the measured ones, and within 25% four times in five, though small ones can be far off."}, "notes": ["The gradients are for atoms at rest. Vzz is the tensor's principal value of largest size. A coupling is the size of eQVzz/h, for the isotope's tabulated quadrupole moment Q (Stone, IAEA, INDC(NDS)-0833, 2021). A site's number counts its element's sites in the structure's order.", "The remaining notes are on the crystal's structure and ground state.", "The gap in r²SCAN is typically 20 to 30% too narrow, by our tests."], "caution": "Some of these results are doubtful; see the notes after them.", "values": {"sites": {"V": {"Vzz_1e21_V_per_m2": -5.94, "asymmetry": 0.81, "isotope": "51V", "quadrupole_coupling_size_MHz": 7.47, "highest_NQR_line_MHz": 1.49}, "As": {"Vzz_1e21_V_per_m2": -26.0, "asymmetry": 0.69, "Vzz_axis": "along c", "isotope": "75As", "quadrupole_coupling_size_MHz": 195, "highest_NQR_line_MHz": 105}, "O1": {"Vzz_1e21_V_per_m2": -10.1, "asymmetry": 0.75, "isotope": "17O", "quadrupole_coupling_size_MHz": 6.27, "highest_NQR_line_MHz": 1.73}, "O2": {"Vzz_1e21_V_per_m2": -3.75, "asymmetry": 0.64, "isotope": "17O", "quadrupole_coupling_size_MHz": 2.32, "highest_NQR_line_MHz": 0.651}}}, "structure": {"cell": {"a": 5.363, "b": 11.199, "c": 4.777}, "sites": [["V", "4d", 0.1579, 0.25, 0.25], ["As", "4c", 0.25, 0, 0.6595], ["O", "8e", 0.0839, 0.0937, 0.4117], ["O", "8e", 0.154, 0.7029, 0.4995]], "relaxed_in": "r²SCAN", "starting_structure": "a guess, made by putting other elements into a known structure and scaling its cell"}, "ground_state": {"method": "r²SCAN", "program": "dft", "energy_above_hull_meV_per_atom": 45, "magnetic_order": "none"}, "notes_on_the_results": {"notes": ["By Löwdin's projections, As's p orbital along the axis of Vzz holds 0.87 electrons, and the two across it 0.56 each on average. These counts move charge from anions to cations, so they compare only between sites with like neighbours, and to about 0.03 electron. In our tests such counts followed large changes of a gradient, but not always those of about 10%.", "Where the asymmetry is near 1, Vzz's sign and axis say little."]}, "run_times": {"this_property": ["r²SCAN single point with electric field gradients (24 atoms, 144 k-points): 9 s on 16 vCPUs (AMD EPYC).", "r²SCAN single point (24 atoms, 144 k-points): 13 s on 16 vCPUs (AMD EPYC).", "Together these used 5.9 vCPU-minutes."]}}